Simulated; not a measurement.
{"formula": "GdHg3", "space_group": "P6_3/mmc", "property": "orbital make-up of the electronic states", "method": {"name": "r²SCAN, with Löwdin's projections of the states", "program": "our DFT code", "known_error": "In our tests on 61 crystals, our DFT code and VASP agreed within 0.05 eV on a centre and 1 point on a share nine times in ten, but another choice of orbitals often changes a share by 10 to 60% of itself, and typically moves a centre by 0.1 eV, or by 0.3 for an early metal's d and 0.7 for a metal's p."}, "notes": ["Our DFT code projects the states on free atoms' orbitals, made orthogonal by Löwdin's method, and our own script averages over energy, so counts and shares are approximate.", "A shell's centre is the mean energy of the middle 80% of its filled states, over all its element's atoms, and its marks are the means around their 10% and 90% points. Its count includes its share of the bonds, so a formally empty shell has one too.", "r²SCAN puts Gd's filled 4f states about 3 eV too high, and its empty ones too low.", "Energies are from the Fermi level, and states are counted down to −12 eV, or −17 for Gd 5d and Hg 5d. A shell may have gaps between its marks, so its centre is a mean and needn't be a level. Weight in a distant band can pull a mark far out, and the centre too.", "Densities of states are of both spins, and are converged to about 5%, except beside narrow peaks and in dips. Those at the Fermi level are averaged over about 0.1 eV, so beside a steep edge they take in its tail.", "The d shell of Gd is wide enough to take in part of the neighbours' states, so its weight in the filled states and at the Fermi level can be too high.", "These states are calculated without spin–orbit coupling, which would split Gd 4f and Hg 5d.", "The remaining notes are on the crystal's structure and ground state.", "r²SCAN can choose the wrong magnetic order in a metal."], "caution": "Some of these results are doubtful; see the notes after them.", "values": {"filled_shells": {"Gd 5d": {"electrons_per_atom": 2.8, "centre_eV": -2.38, "lower_mark_eV": -7.4, "upper_mark_eV": -0.2}, "Gd 4f": {"electrons_per_atom": 7.1, "centre_eV": -6.04, "lower_mark_eV": -6.1, "upper_mark_eV": -6.0}, "Hg 5d": {"electrons_per_atom": 9.9, "centre_eV": -7.67, "lower_mark_eV": -8.4, "upper_mark_eV": -6.9}}, "states_at_the_fermi_level_per_eV_per_atom": 0.48, "mean_states_per_eV_per_atom_in_ranges_from_the_fermi_level": {"−1.5 to 0 eV": 0.45, "−0.3 to 0 eV": 0.58, "0 to 0.3 eV": 0.46, "0 to 1.5 eV": 1.58}, "shares_at_the_fermi_level_percent": {"Gd 5d": 53, "Gd 4f": 3, "Hg 5d": 3, "the rest": 41}, "states_at_the_fermi_level_per_eV_per_atom_of_its_element": {"Gd 5d": 1.02, "Gd 4f": 0.066, "Hg 5d": 0.019}}, "structure": {"cell": {"a": 6.653, "c": 4.973}, "sites": [["Gd", "2c", "1/3", "2/3", 0.25], ["Hg", "6h", 0.8355, 0.671, 0.25]], "relaxed_in": "r²SCAN", "starting_structure": "a calculated one from the Materials Project"}, "ground_state": {"method": "r²SCAN", "program": "our DFT code", "energy_above_hull_meV_per_atom": 0, "magnetic_order": "antiferromagnetic"}, "notes_on_the_results": {"notes": ["Within 1.5 eV of the Fermi level the density of states, per eV and atom and averaged over about 0.1 eV, is highest (6.79) at +1.10 eV. It stays above half of that from +0.98 to +1.23 eV. Within 1.5 eV of the Fermi level it is lowest (0.21) at the lower end of that range.", "The rest of the states lies in shells that aren't named, such as most elements' outer s, or in no orbital, as between the atoms. At the Fermi level it is so large that the named shells are a poor description. Most metals' empty p shells aren't projected on, so their neighbours' counts and shares take in part of that weight.", "The remaining notes are on the crystal's structure and ground state.", "Learned potentials relaxed some other structures of this formula and put them higher, and DFT didn't calculate them, so one may still be lower."]}, "run_times": {"this_property": ["Our DFT code, r²SCAN single point with density of states (8 atoms, 252 k-points, 1,872-point k-mesh for the density of states, spin-polarised): 75 s on 16 vCPUs (AMD EPYC)."]}}